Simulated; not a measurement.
{"formula": "K2FePt2O6", "space_group": "C2/m", "property": "magnetic ground state among collinear orders", "method": {"name": "r²SCAN+U (U = 2.5 eV on Fe)", "program": "dft", "known_error": "On oxides and halides with a U in our tests, it told rightly whether a magnet has a net moment or is an antiferromagnet in 158 of 184, missed measured ordered moments by 0.3 μB on average, and gave an order to 10 of 11 that really have none. Its competing phases and elements may have used any of our builds. Put on one zero, their energies agreed within 0.13 meV per atom in nine of ten, but about one magnetic run in fifty ended in another state."}, "notes": ["The moments are spins alone, and a site's is that within a sphere whose radius is about 0.4 of its atom's shortest bond.", "A label such as O1 counts that element's sites, in the structure's order.", "The values with spin–orbit coupling rest on a further run, with no atom moved and the spins started along c. All the others leave it out.", "In our tests on oxides, the gap in r²SCAN with a U missed measured ones by 0.5 eV on average, and was about as often too wide as too narrow.", "The nearest spins form triangles, whose three spins can't all be opposed. So a non-collinear order, which this search leaves out, may be lower."], "caution": "Some of these results are doubtful; see the notes after them.", "structure": {"cell": {"a": 5.449, "b": 9.471, "c": 6.215, "beta": 106.22}, "sites": [["K", "4g", 0, 0.1631, 0], ["Fe", "2c", 0, 0, 0.5], ["Pt", "4h", 0, 0.3341, 0.5], ["O", "4i", 0.2944, 0, 0.3311], ["O", "8j", 0.2249, 0.1726, 0.6664]], "relaxed_in": "r²SCAN+U (U = 2.5 eV on Fe)", "starting_structure": "a calculated one from the Alexandria database"}, "values": {"magnetic_order": "antiferromagnetic", "kind_of_order_is_decided_in_this_method": true, "net_moment_μB_per_formula_unit": 0.0, "site_moments_μB": {"Fe": [3.5, -3.5], "O1": [0.03, -0.03], "O2": [0.04, -0.04]}, "with_spin_orbit": {"sizes_of_spin_moments_μB": {"Fe": 3.49}}, "without_it_on_the_same_k_points": {"sizes_of_spin_moments_μB": {"Fe": 3.5}}, "list_of_orders": [{"order": "the ground state's order (spins opposed in 2/3 of the Fe–Fe pairs at 5.46 Å, all at 6.21 Å and all at 7.03 Å)", "energy_meV_per_magnetic_atom": -0.8}, {"order": "spins opposed in 2/3 of the Fe–Fe pairs at 5.46 Å, none at 6.21 Å and all at 7.03 Å", "energy_meV_per_magnetic_atom": -0.7}, {"order": "spins opposed in 2/3 of the Fe–Fe pairs at 5.46 Å, none at 6.21 Å and none at 7.03 Å", "energy_meV_per_magnetic_atom": -0.7}, {"order": "spins opposed in 2/3 of the Fe–Fe pairs at 5.46 Å, all at 6.21 Å and none at 7.03 Å", "energy_meV_per_magnetic_atom": -0.7}, {"order": "parallel spins", "energy_meV_per_magnetic_atom": 0}]}, "ground_state": {"method": "r²SCAN+U", "program": "dft", "energy_above_hull_meV_per_atom": 39}, "notes_on_the_results": {"notes": ["By their coarse meshes of k-points, the list's energies can be several meV off.", "The lowest orders that were compared lie within 1 meV per magnetic atom of each other, so in this method the crystal would order only below about 10 K, if at all, unless other pairs of spins couple more strongly.", "Spins are opposed in 2/3 of the Fe–Fe pairs at 5.46 Å and in all at 6.21 Å.", "This is the lowest state found from seven collinear starts. The list's distances and energies, per Fe, are from rougher runs with fewer k-points, on the structure relaxed from parallel spins. With the full k-points, and relaxed only where that promised a gain, this state lies 0.8 meV per Fe below parallel spins. Relaxing this order promised next to no gain, so its structure is the one to which the parallel start relaxed. The list leaves out further states, from 0.0 up.", "The electrons with a U may settle in several states, and this is the lowest that a search found in this cell."]}}